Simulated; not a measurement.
{"formula": "Fe9(PO4)8", "space_group": "P-1", "property": "effective masses", "method": {"name": "r²SCAN+U without spin–orbit coupling or phonons, as the bare bands' conductivity masses, averaged over each edge's carriers at 300 K", "program": "The DFT code and BoltzTraP2 26.3.1"}, "notes": ["A carrier's mass is the harmonic mean over directions.", "The distance to the next band is the least at one k-point, among the states within 0.1 eV of the edge.", "A density-of-states mass is that of one band with both spins which would hold as many carriers.", "The moments are held in their order, which a real crystal may have lost at 300 K. Another order, even of nearly the same energy, can halve or double a heavy mass.", "Values are capped at 50 mₑ. A heavier mass is only rough, and the interpolation's noise can make it far too light.", "These masses can depend strongly on the U, and with the same U two codes differed by a quarter in one of our tests. Real carriers in such a crystal may hop as small polarons, which are left out.", "Coordinates of k are in the reciprocal axes of the conventional cell.", "The remaining notes are on the crystal's structure and ground state.", "In our tests on oxides, the gap in r²SCAN with a U missed measured ones by 0.5 eV on average, and was about as often too wide as too narrow.", "r²SCAN+U can choose the wrong magnetic order, or give one to a crystal that really has none."], "caution": "Some of these results are doubtful; see the notes after them.", "values": {"electron_mass_mₑ": 42, "electron_masses_by_direction_mₑ": {"at 12° from [011]": 20, "at 19° from b": "over 50", "at 5° from the normal to the bc plane": "over 50"}, "electron_density_of_states_mass_mₑ": 11, "effective_density_of_conduction_states_at_300_K_per_cm3": 9.4e+20, "conduction_bottom_at": "zone-boundary point k = (0.5, 0, 0)", "distance_to_the_next_conduction_band_of_its_spin_eV": 0.0, "distance_to_the_conduction_bottom_of_the_other_spin_eV": 0.06, "hole_mass_mₑ": "over 50", "hole_masses_by_direction_mₑ": {"at 17° from [011]": "over 50", "at 18° from [1−10]": "over 50", "at 12° from [110]": "over 50"}, "hole_density_of_states_mass_mₑ": 14, "effective_density_of_valence_states_at_300_K_per_cm3": 1.3e+21, "valence_top_at": "zone-boundary point k = (0, 0.5, −0.5)", "distance_to_the_next_valence_band_of_its_spin_eV": 0.79, "distance_to_the_valence_top_of_the_other_spin_eV": 0.4}, "structure": {"cell": {"a": 8.732, "b": 8.794, "c": 9.608, "alpha": 112.72, "beta": 104.91, "gamma": 98.99}, "sites": [["Fe", "1a", 0, 0, 0], ["Fe", "1e", 0.5, 0.5, 0], ["Fe", "1f", 0.5, 0, 0.5], ["Fe", "2i", 0.164, 0.7877, 0.5169], ["Fe", "2i", 0.2086, 0.3594, 0.4198], ["Fe", "2i", 0.3157, 0.7762, 0.0727], ["P", "2i", 0.1358, 0.5465, 0.6952], ["P", "2i", 0.1622, 0.949, 0.2635], ["P", "2i", 0.3132, 0.1087, 0.8866], ["P", "2i", 0.4287, 0.6223, 0.3438], ["O", "2i", 0.0096, 0.3855, 0.2846], ["O", "2i", 0.0732, 0.3494, 0.5749], ["O", "2i", 0.0952, 0.8124, 0.0841], ["O", "2i", 0.1193, 0.1132, 0.2675], ["O", "2i", 0.1026, 0.893, 0.3741], ["O", "2i", 0.2572, 0.5839, 0.8587], ["O", "2i", 0.2257, 0.6167, 0.6017], ["O", "2i", 0.2223, 0.0375, 0.9739], ["O", "2i", 0.2286, -0.0111, 0.7019], ["O", "2i", 0.3174, 0.2936, 0.9224], ["O", "2i", 0.3517, 0.975, 0.2992], ["O", "2i", 0.3416, 0.4472, 0.3215], ["O", "2i", 0.3607, 0.763, 0.4479], ["O", "2i", 0.3851, 0.3281, 0.5719], ["O", "2i", 0.3941, 0.633, 0.1808], ["O", "2i", 0.506, 0.9001, 0.0713]], "relaxed_in": "r²SCAN+U (U = 2.5 eV on Fe)", "starting_structure": "a calculated one from the Materials Project"}, "ground_state": {"method": "r²SCAN+U", "program": "dft", "energy_above_hull_meV_per_atom": 78, "magnetic_order": "ferrimagnetic"}, "notes_on_the_results": {"notes": ["Electrons, whose edge lies at the zone-boundary point k = (0.5, 0, 0): 19.6 mₑ at 12° from [011], 59 at 19° from b and 240 at 5° from the normal to the bc plane, with a harmonic mean of 41.6. Their density-of-states mass, that of one band with both spins which would hold as many carriers as all their valleys do, is 11.2 mₑ. At the edge's own wavevector, the next band of its spin lies 0.09 eV higher. Among the states within 0.1 eV of the edge, that vertical distance falls to zero. The other spin's edge lies about 0.06 eV higher.", "Holes, whose edge lies at the zone-boundary point k = (0, 0.5, −0.5): 1800 mₑ at 17° from [011], 3400 at 18° from [1−10] and 7300 at 12° from [110], with a harmonic mean of 3000. Their density-of-states mass, that of one band with both spins which would hold as many carriers as all their valleys do, is 14.1 mₑ. At the edge's own wavevector, the next band of its spin lies 0.79 eV lower. Among the states within 0.1 eV of the edge, that vertical distance is no smaller. The other spin's edge lies about 0.40 eV lower.", "The interpolation failed our checks on a uniform k-mesh of 96 points, so these masses are from one of 294, with any finer points near the band edges.", "The remaining notes are on the crystal's structure and ground state.", "The crystal's relaxation moved far from the starting structure."], "on_the_method": {"known_error": "We have no test on magnets or on bands as narrow as its electrons' and holes', whose masses depend strongly on the functional and the U, and whose real carriers often hop as small polarons."}}, "run_times": {"this_property": ["r²SCAN+U single point with band energies, 13 runs (49 atoms, 96 k-points, spin-polarised): from 2.8 min (bands at 74 k-points) to 8.9 min (bands at 160 k-points) on 16 vCPUs, summing to 77 min.", "BoltzTraP2, band interpolation and Boltzmann transport, 2 runs (49 atoms, 21 bands): 5 s (84 irreducible k-points) and 5 s (469 irreducible k-points) on 4 vCPUs.", "Together these used 21 vCPU-hours."]}}